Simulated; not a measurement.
{"formula": "CoNi3P2", "space_group": "Ibam", "property": "orbital make-up of the electronic states", "method": {"name": "r²SCAN, with Löwdin's projections of the states", "program": "our DFT code", "known_error": "In our tests on 61 crystals, our DFT code and VASP agreed within 0.05 eV on a centre and 1 point on a share nine times in ten, but another choice of orbitals often changes a share by 10 to 60% of itself, and typically moves a centre by 0.1 eV, or by 0.3 for an early metal's d and 0.7 for a metal's p."}, "notes": ["Our DFT code projects the states on free atoms' orbitals, made orthogonal by Löwdin's method, and our own script averages over energy, so counts and shares are approximate.", "A shell's centre is the mean energy of the middle 80% of its filled states, over all its element's atoms, and its marks are the means around their 10% and 90% points. Its count includes its share of the bonds, so a formally empty shell has one too.", "Energies are from the Fermi level, and states are counted down to −12 eV, or −17 for P 3p. A shell may have gaps between its marks, so its centre is a mean and needn't be a level. Weight in a distant band can pull a mark far out, and the centre too.", "Densities of states are of both spins, and are converged to about 5%, except beside narrow peaks and in dips. Those at the Fermi level are averaged over about 0.1 eV, so beside a steep edge they take in its tail.", "The rest of the states lies in shells that aren't named, such as most elements' outer s, or in no orbital, as between the atoms. Most metals' empty p shells aren't projected on, so their neighbours' counts and shares take in part of that weight.", "The remaining notes are on the crystal's structure and ground state.", "r²SCAN puts the magnetic metals Cr, Fe and Co too low in energy beside many of their compounds, so one that has been made can seem unstable, most of all where that element is among its competing phases."], "structure": {"cell": {"a": 4.879, "b": 11.067, "c": 4.914}, "sites": [["Co", "4a", 0, 0, 0.25], ["Ni", "4b", 0.5, 0, 0.25], ["Ni", "8j", 0.2489, 0.319, 0], ["P", "8j", 0.2394, 0.1262, 0]], "relaxed_in": "r²SCAN", "starting_structure": "a calculated one from the Alexandria database"}, "values": {"filled_shells": {"Co 3d": {"electrons_per_atom": 8.0, "centre_eV": -2.69, "lower_mark_eV": -5.5, "upper_mark_eV": -1.1}, "Ni 3d": {"electrons_per_atom": 8.8, "centre_eV": -2.61, "lower_mark_eV": -4.9, "upper_mark_eV": -1.2}, "P 3p": {"electrons_per_atom": 3.8, "centre_eV": -5.97, "lower_mark_eV": -7.9, "upper_mark_eV": -2.9}}, "states_at_the_fermi_level_per_eV_per_atom": 0.51, "mean_states_per_eV_per_atom_in_ranges_from_the_fermi_level": {"−1.5 to 0 eV": 0.84, "−0.3 to 0 eV": 0.4, "0 to 0.3 eV": 0.7, "0 to 1.5 eV": 0.56}, "shares_at_the_fermi_level_percent": {"Ni 3d": 49, "Co 3d": 21, "P 3p": 21, "the rest": 9}, "states_at_the_fermi_level_per_eV_per_atom_of_its_element": {"Co 3d": 0.64, "Ni 3d": 0.5, "P 3p": 0.32}}, "ground_state": {"method": "r²SCAN", "program": "our DFT code", "energy_above_hull_meV_per_atom": 58, "magnetic_order": "none"}, "notes_on_the_results": {"notes": ["Within 1.5 eV of the Fermi level the density of states, per eV and atom and averaged over about 0.1 eV, is highest (2.62) at −1.45 eV. It stays above half of that from −1.68 to −1.23 eV, which reaches beyond those 1.5 eV. Within 1.5 eV of the Fermi level it is lowest (0.22) at −0.55 eV."]}, "run_times": {"this_property": ["Our DFT code, r²SCAN single point with density of states (12 atoms, 8×8×8 k-mesh, 15×15×15 k-mesh for the density of states): 40 s on 16 vCPUs (AMD EPYC)."]}}